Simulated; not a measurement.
{"formula": "Cs2CuMnI6", "space_group": "I4/mmm", "property": "relaxed structure and formation energy", "method": {"name": "r²SCAN+U+rVV10 (U = 1.7 eV on Mn)", "program": "our DFT code", "known_error": "On oxides and halides with a U in our tests, it missed measured formation enthalpies by 0.03 eV per atom and volumes by 2% on average. Its competing phases and elements may have used any of our builds. Put on one zero, their energies agreed within 0.13 meV per atom in nine of ten, but about one magnetic run in fifty ended in another state."}, "notes": ["A learned potential took the relaxation's first steps, and DFT finished it. No distortion of lower symmetry was looked for, except any that an order of spins or orbitals brings, so the crystal may be unstable against one.", "The values with spin–orbit coupling rest on a further run, with no atom moved and the spins started along c. All the others leave it out. In our tests on six compounds, our DFT code and VASP differed by 0.01 eV per atom on average in the coupling's effect on the formation energy.", "The hull is built from a list of measured and predicted phases of these elements, in the same method. Most of those were relaxed by a learned potential and then loosely by DFT, which in a few left the potential's cell as it was.", "The energies of the metals with a U, and of O₂, F₂ and Cl₂, each have a shift that is fitted to measured formation enthalpies.", "A label such as I1 counts that element's sites, in the structure's order.", "The formation energy is relative to bcc Cs, fcc Cu, Mn's fitted energy and solid I₂.", "Our list of phases has no other structure of this formula, so none was compared.", "r²SCAN binds monovalent Cu in halides too weakly against divalent Cu and the metal, by 0.3 to 0.5 eV for each Cu atom in our tests against measurement. So it makes the real CuCl, CuBr and CuI unstable, and halides with less Cu too stable.", "Its two gaps alone don't show whether spin–orbit coupling has inverted the bands.", "In our tests on five chlorides and bromides, the gap in r²SCAN with a U was up to 1.5 eV too narrow.", "With spin–orbit coupling a gap in r²SCAN+U+rVV10 is usually too narrow, unless the bands are inverted, so it needn't be nearer the real one than the gap without.", "r²SCAN+U+rVV10 can choose the wrong magnetic order, or give one to a crystal that really has none."], "caution": "Some of these results are doubtful; see the notes after them.", "values": {"formation_energy_eV_per_atom": -1.003, "energy_above_hull_meV_per_atom": 44, "band_gap_eV": 0.3, "gap_is_direct": false, "least_direct_gap_eV": 0.48, "density_g_per_cm3": 5.05, "volume_Å3_per_atom": 37.69, "magnetic_order": "ferrimagnetic", "kind_of_order_is_decided_in_this_method": true, "net_moment_μB_per_formula_unit": 4.0, "formation_energy_with_spin_orbit_eV_per_atom": -0.992, "band_gap_with_spin_orbit_eV": 0.17, "dimensions_of_bonding": 3, "is_polar": false, "nearest_neighbours_Å": {"Cu–I": 2.67, "Mn–I": 2.73, "Cs–I": 3.99}, "neighbours": {"Cs": "12 I (4 at 3.99 and 8 at 4.09 Å) [CsI₁₂ cuboctahedron]", "Cu": "6 I (4 at 2.67 and 2 at 3.20 Å) [CuI₆ octahedron, uneven bonds]", "Mn": "6 I (2 at 2.73 and 4 at 2.97 Å) [MnI₆ octahedron]", "I1": "1 Mn at 2.73 Å, 1 Cu at 3.20 Å (Mn–I–Cu 180°) and 4 Cs at 3.99 Å", "I2": "1 Cu at 2.67 Å, 1 Mn at 2.97 Å (Cu–I–Mn 180°) and 4 Cs at 4.09 Å"}, "lowest_mixture_of_other_formulas": [{"formula": "CsMnI3", "space_group": "P6_3/mmc", "share_of_atoms": 0.5, "formation_energy_eV_per_atom": -1.257, "structure_is_from": "the Materials Project"}, {"formula": "Cu3I4", "space_group": "P-43m", "share_of_atoms": 0.233, "formation_energy_eV_per_atom": -0.217, "structure_is_from": "OQMD"}, {"formula": "CsI", "space_group": "Pm-3m", "share_of_atoms": 0.133, "formation_energy_eV_per_atom": -1.802, "structure_is_from": "the Materials Project"}, {"formula": "CsI3", "space_group": "Pnma", "share_of_atoms": 0.133, "formation_energy_eV_per_atom": -0.954, "structure_is_from": "the Materials Project"}], "energy_above_that_mixture_meV_per_atom": 44}, "structure": {"cell": {"a": 7.974, "c": 11.856}, "sites": [["Cs", "4d", 0, 0.5, 0.25], ["Cu", "2a", 0, 0, 0], ["Mn", "2b", 0, 0, 0.5], ["I", "4e", 0, 0, 0.2699], ["I", "8h", 0.2368, 0.2368, 0]], "relaxed_in": "r²SCAN+U+rVV10 (U = 1.7 eV on Mn)", "before_relaxation": {"source": "a calculated one from the Alexandria database", "space_group": "I4/mmm", "cell": {"a": 8.449, "c": 11.637}, "sites": [["Cs", "4d", 0, 0.5, 0.25], ["Cu", "2a", 0, 0, 0], ["Mn", "2b", 0, 0, 0.5], ["I", "4e", 0, 0, 0.2139], ["I", "8h", 0.2754, 0.2754, 0]]}}, "notes_on_the_results": {"notes": ["The crystal's relaxation moved far from the starting structure.", "Through its 6 I, Cu shares corners with 6 Mn. Through its 6 I, Mn shares corners with 6 Cu. That count leaves out Cs.", "Occupations of the d shells' natural orbitals, out of 1 for each spin, with U = 1.7 eV on Mn: Mn, majority 1.00 × 3, 0.98, 0.96 and minority 0.15, 0.10, 0.04 × 2, 0.03.", "The electrons with a U may settle in several states, and this is the lowest that a search found in this cell.", "The band gap is indirect, from Γ to a point near k = (0.49, 0, 0). Both edges of the gap belong to the majority spin. The least direct gap within one spin lies at a point near k = (0.4, 0, 0). Here k is in the reciprocal axes of the conventional cell."]}, "run_times": {"relaxation_and_ground_state": ["The learned potential PET-OMat, first guess at the structure, which DFT may not use (10 atoms): 17 s on 4 vCPUs (AMD EPYC).", "Our DFT code, r²SCAN+U+rVV10 single point, 10 runs (spin-polarised): from 19 s (10 atoms, 3×3×3 k-mesh) to 44 s (20 atoms, 8 k-points, light settings) on 4 vCPUs (Intel Xeon), summing to 4.9 min.", "Our DFT code, r²SCAN+U+rVV10 single point, 12 runs (spin-polarised): from 14 s (20 atoms, 32 k-points, light settings) to 61 s (40 atoms, 16 k-points, light settings) on 16 vCPUs, summing to 6.1 min.", "Our DFT code, r²SCAN+U+rVV10 search for the lowest filling of the orbitals, 3 runs (spin-polarised, light settings): from 39 s (10 atoms, 2×2×2 k-mesh) to 84 s (20 atoms, 4 k-points) on 4 vCPUs (Intel Xeon), summing to 2.7 min.", "Our DFT code, r²SCAN+U+rVV10 relaxation, 12 runs (spin-polarised): from 17 s (10 atoms, 4×4×4 k-mesh, 4 steps) to 2.7 min (40 atoms, 32 k-points, 3 steps) on 16 vCPUs (Intel Xeon), summing to 12 min.", "Our DFT code, r²SCAN+U+rVV10 single point with band energies, 4 runs (10 atoms, spin-polarised): from 10 s (45 k-points, bands at 12 k-points) to 43 s (5×5×5 k-mesh, bands at 88 k-points) on 16 vCPUs, summing to 1.7 min.", "Our DFT code, r²SCAN+U+rVV10+SOC single point with band energies, 2 runs (10 atoms, 45 k-points): 48 s (bands at 12 k-points) and 49 s (with a search for the band edges over many further k-points) on 16 vCPUs (Intel Xeon).", "Together these used 6.3 vCPU-hours."]}}